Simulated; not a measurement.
{"title": "HF turning OH into H₂O, with H₂O as the proton's relay, on amorphous Ta₂O₅ with 4.7 OH per nm²", "sort": "an anion's removal by an acid", "process": "chemical etching, by neutral molecules or atoms in a vacuum, with no ions, light or solvent", "equation": "*Ta + *OH + HF(g) + H₂O(g) → *Ta–F + H₂O(g) + H₂O(g)", "notation": "A star marks an atom that is bound to the rest of the solid, a dot a dangling bond, and (g) one molecule or atom in the gas.", "surface": "amorphous Ta₂O₅ with 4.7 OH per nm².", "molecules": ["HF, hydrogen fluoride", "H₂O, water"], "series": [{"series": "A molecule parts over two of the surface's atoms (the proton's relay: H₂O; the surface: amorphous Ta₂O₅ with 4.7 OH per nm²; the atoms to which its halves are drawn: Ta and OH)", "what_changes": "the etchant", "here": "HF"}, {"series": "A molecule parts over two of the surface's atoms (the etchant: HF; the surface: amorphous Ta₂O₅ with 4.7 OH per nm²; the atoms to which its halves are drawn: Ta and OH)", "what_changes": "the proton's relay", "here": "H₂O"}, {"series": "A molecule parts over two of the surface's atoms (the etchant: HF; the proton's relay: H₂O; the atoms to which its halves are drawn: a cation and OH)", "what_changes": "the surface and its site", "here": "amorphous Ta₂O₅ with 4.7 OH per nm²; Ta and OH"}], "method": {"slab": "The slab was cut from a glass that the learned potential PET-MAD-S 1.6 quenched from the melt, and that r²SCAN+rVV10 relaxed to zero stress. Its lower part is held, and carries three split water molecules. That potential placed the water, and annealed the slab, and r²SCAN+rVV10 then chose among several forms. For this record DFT relaxed all but the 49 held atoms of the slab's 102 (Ta₂₄H₁₂O₆₆), in a periodic cell of 11.13 by 11.42 Å at 92° (1.27 nm²) that is 25 Å high. The cell's sides and the held atoms' places were set beforehand, with our DFT code, another plane-wave PAW code.", "dft": "Plane-wave PAW DFT in VASP 6.6.1, with a cutoff of 500 eV, the Γ point alone, Gaussian smearing of 0.01 eV and a dipole correction. Each gas is one molecule in a box, at the same cutoff. The PAW datasets are VASP's F_GW_new, H_GW, O_GW_new and Ta_sv_GW, whose projectors are applied in real space on slabs. Structures were converged on r²SCAN+rVV10's own forces, to 0.03 eV/Å unless a doubt says otherwise, by our optimiser, in which a learned potential only chooses the next point. Each energy is then a single point from a fresh start, with its total moment held at a whole number. Where a closed shell on a slab had orbitals that polarise easily, or a narrow gap, a start with opposed moments was tried too, and a triplet if that won, if the gap was narrow or, in r²SCAN+rVV10, if one atom had filled and empty levels close together. A molecule with a small gap was tried at other total moments. Other methods began from r²SCAN+rVV10's moments, and on a slab kept an open shell's total. The lowest state is given, and that search can miss a lower one. The values in HSE06-D3(BJ), rev-vdW-DF2 and RPBE are such single points on r²SCAN+rVV10's structures, and not those methods' own minima or saddles. RPBE has no dispersion term, so can put a state that dispersion binds, as it does a large adsorbed molecule, far too high. Short launches in RPBE start each run, seed its spins, and print the charges of r²SCAN+rVV10's orbitals, which they then hold still. Their energies and forces, of which VASP can warn, aren't used. HSE06's exact exchange is on VASP's coarser grid (PRECFOCK = Fast), which by an estimate puts about 1% of such cases off by 0.02 to 0.05 eV, or over 10% of a small value.", "search": "Paths were searched with the potential PET-MAD (PET-MAD-S 1.6, learned from r²SCAN without spin), with D3(BJ) added. From 10 choices of reacting atoms it relaxed 179 poses with the bonds half made, tried to climb from 29 of them to saddles, and drove the bonds from 16 other starts, and found 18 paths, repeats included. The choices were of these sorts: over two bonded atoms; over two atoms that aren't bonded. 6 of the lowest paths were then tried in DFT. The record gives one that runs downhill from the gas if there is one, and otherwise the lowest, preferring those without side reactions. Each saddle has a negative curvature in DFT, and was followed down on both sides. A lower path, or another reaction altogether, may exist. Any barrier between the gas and the path's start wasn't searched for in DFT. Beside those counts, a second search from 40 new starts, with another learned potential, offered DFT two further paths. The lowest product was also sought by a second search, from new starts. DFT also relaxed an adsorbed form that an earlier search had met on this surface, for this step or another. That gave the adsorbed complex, in which one gas lies 6.0 Å from the nearest of the surface's reacting atoms.", "zero_point_terms": "They are harmonic, from the vibrations of 12 atoms at and around the reacting bonds, with all the others held. DFT's are from central differences of 0.03 Å, which soften the turning of an X–H, so that a free H₂'s or HF's reads up to about 200i cm⁻¹. "}, "known_errors": ["This sort of step hasn't been checked against measurements. Where 17 saddles from the same search were set against experiments, mostly for small molecules on silicon and metals, r²SCAN+rVV10's energy from the gas was off by 0.38 eV on average (70% of their mean size), and too low in 16. These checks, and any counts of repeated searches, are from calculations in our DFT code, another code. The quickest 26 of 28 steps that were searched afresh in both codes had the same sort of outcome, though in one a search found only a part of the path. Their r²SCAN+rVV10 barriers and other energies differed by a mean 0.018 eV (under 2%), and by at most 0.05 eV but for two reaction energies (0.13 and 0.28 eV), whose searches probably found different products. The other 2 weren't compared.", "In a random 44 steps with a whole barrier, a harder search from another seed moved that by a mean 0.04 eV (3%), and lowered no highest saddle by over 0.05 eV, but in two it found only a barrier 0.3 or 0.5 eV (5 or 48%) higher. Of eight with a partial or stray path, it lowered one by 1.05 eV (75% of those barriers' mean). Of 11 with no barrier, it gave a saddle in one. ", "Energies are electronic ones, extrapolated to no smearing, with no zero-point, thermal or entropy terms and no spin–orbit coupling. They hold for this slab and coverage, and the slab's size wasn't varied for this case."], "doubts": ["This is one patch of 1.3 nm² of one glass, whose sites differ from each other and from other patches'.", "Some of these results are doubtful; see the notes after them."], "reacting_bonds": {"mechanism_searched": "The molecule's F goes to Ta. Its H goes to OH, which leaves as H₂O. The proton goes by way of H₂O, which takes it and gives up one of its own.", "site_and_mechanism": "over two bonded atoms", "bonds_to_form": ["Ta72–F103", "O105–H104", "O82–H106"], "bonds_to_break": ["F103–H104", "O105–H106"], "bonds_free_to_break_or_stay": ["O82–Ta72"]}, "outcome": "One saddle was found on the path. The step's largest rise is from the path's end to the products apart.", "values": [{"quantity": "barrier", "definition": "The energy of the saddle less that of the adsorbed complex. The path itself starts 0.44 eV above the latter, and no barrier between those two was calculated.", "eV": {"r²SCAN+rVV10": 0.45, "HSE06-D3(BJ)": 0.57, "rev-vdW-DF2": 0.49, "RPBE": 0.56}, "agreement": "The slab's 3 methods with dispersion span 0.12 eV, or 27% of r²SCAN+rVV10's value.", "zero_point_term_to_add_eV": {"r²SCAN+rVV10": 0.02}}, {"quantity": "saddle's energy from the gas", "definition": "The energy of the saddle less that of the reactants apart. It's negative where the saddle lies below the gas's level.", "eV": {"r²SCAN+rVV10": -1.28, "HSE06-D3(BJ)": -1.0, "rev-vdW-DF2": -1.11, "RPBE": -0.38}, "agreement": "The slab's 3 methods with dispersion agree on the sign, and span 0.28 eV, or 22% of r²SCAN+rVV10's value. RPBE, without dispersion, has the same sign as r²SCAN+rVV10.", "zero_point_term_to_add_eV": {"r²SCAN+rVV10": 0.19}}, {"quantity": "reverse barrier", "definition": "The energy of the saddle less that of the path's end.", "eV": {"r²SCAN+rVV10": 0.77, "HSE06-D3(BJ)": 0.81, "rev-vdW-DF2": 0.76, "RPBE": 0.82}, "agreement": "The slab's 3 methods with dispersion span 0.05 eV, or 6% of r²SCAN+rVV10's value.", "zero_point_term_to_add_eV": {"r²SCAN+rVV10": -0.06}}, {"quantity": "largest rise", "definition": "Each method's own largest rise from one state to a later one, between the reactants and the products, among the states that it calculated. In r²SCAN+rVV10 it's from the path's end to the products apart. In r²SCAN+rVV10 its surface after the step lies 0.15 eV above the lowest product found, so a better way to the gas may need up to that much less.", "eV": {"r²SCAN+rVV10": 1.64, "HSE06-D3(BJ)": 1.45, "rev-vdW-DF2": 1.46, "RPBE": 0.7}, "agreement": "The slab's 3 methods with dispersion span 0.19 eV, or 12% of r²SCAN+rVV10's value.", "zero_point_term_to_add_eV": {"r²SCAN+rVV10": -0.21}}, {"quantity": "adsorption energy", "definition": "The energy of the adsorbed complex less that of the reactants apart. It's negative where the gas binds, before it reacts. Only places near the reacting sites were searched.", "eV": {"r²SCAN+rVV10": -1.72, "HSE06-D3(BJ)": -1.58, "rev-vdW-DF2": -1.6, "RPBE": -0.94}, "agreement": "The slab's 3 methods with dispersion agree on the sign, and span 0.14 eV, or 8% of r²SCAN+rVV10's value. RPBE, without dispersion, has the same sign as r²SCAN+rVV10.", "zero_point_term_to_add_eV": {"r²SCAN+rVV10": 0.16}}, {"quantity": "reaction energy", "definition": "The energy of the products apart less that of the reactants apart. It's negative where the step releases energy. The surface after was relaxed from this path's end, and may not be in its lowest form.", "eV": {"r²SCAN+rVV10": -0.41, "HSE06-D3(BJ)": -0.36, "rev-vdW-DF2": -0.41, "RPBE": -0.5}, "agreement": "The slab's 3 methods with dispersion agree on the sign, and span 0.05 eV, or 12% of r²SCAN+rVV10's value. RPBE, without dispersion, has the same sign as r²SCAN+rVV10.", "zero_point_term_to_add_eV": {"r²SCAN+rVV10": 0.04}}, {"quantity": "reaction energy to the lowest product found", "definition": "The same equation's energy, to the lowest product of a separate search over sites and conformers, which a learned potential proposed and DFT relaxed. No path to that product was calculated. This case's series take this value. Its route or site: over two bonded atoms. In it Ta77 is bonded to O69, F103, O68, O67, O84 and O79; F103 is bonded to Ta77.", "eV": {"r²SCAN+rVV10": -0.57, "HSE06-D3(BJ)": -0.53, "rev-vdW-DF2": -0.53, "RPBE": -0.61}, "agreement": "The slab's 3 methods with dispersion agree on the sign, and span 0.04 eV, or 7% of r²SCAN+rVV10's value. RPBE, without dispersion, has the same sign as r²SCAN+rVV10."}, {"quantity": "reaction energy before anything leaves", "definition": "The energy of the path's end less that of the reactants apart.", "eV": {"r²SCAN+rVV10": -2.05, "HSE06-D3(BJ)": -1.82, "rev-vdW-DF2": -1.87, "RPBE": -1.2}, "agreement": "The slab's 3 methods with dispersion agree on the sign, and span 0.23 eV, or 11% of r²SCAN+rVV10's value. RPBE, without dispersion, has the same sign as r²SCAN+rVV10.", "zero_point_term_to_add_eV": {"r²SCAN+rVV10": 0.25}}, {"quantity": "desorption energy of what leaves", "definition": "The energy of the products apart less that of the path's end. It includes the surface's relaxation afterwards, and no barrier to it was searched for. In r²SCAN+rVV10 its surface after the step lies 0.15 eV above the lowest product found, so a better way to the gas may need up to that much less.", "eV": {"r²SCAN+rVV10": 1.64, "HSE06-D3(BJ)": 1.45, "rev-vdW-DF2": 1.46, "RPBE": 0.7}, "agreement": "The slab's 3 methods with dispersion agree on the sign, and span 0.19 eV, or 12% of r²SCAN+rVV10's value. RPBE, without dispersion, has the same sign as r²SCAN+rVV10.", "zero_point_term_to_add_eV": {"r²SCAN+rVV10": -0.21}}], "rate_constants": {"about": "log₁₀ of rates in s⁻¹ over one saddle at one site, by harmonic transition-state theory. Each takes its method's energies, and r²SCAN+rVV10's quantum vibrations of the atoms that the zero-point terms cover, with those under 50 cm⁻¹ raised to that. The spread is that of the methods with dispersion. It isn't the whole error, since tunnelling, other paths, anharmonic motion and the other atoms' entropy are left out. None is given where a barrier is too low for the theory, or from a molecule that the method binds by under 3kT. They haven't been checked against measurements, and aren't rates of growth or etching.", "tables": [{"of": "From the adsorbed complex over the saddle. The molecule can desorb instead, so this doesn't rank gases by how readily they react. The products lie above this saddle, so the whole step can be far slower.", "rates": [{"celsius": 25, "log10_per_second": {"r²SCAN+rVV10": 4.1, "HSE06-D3(BJ)": 2.0, "rev-vdW-DF2": 3.5, "RPBE": 2.2}, "spread_in_decades": 2.1}, {"celsius": 250, "log10_per_second": {"r²SCAN+rVV10": 7.4, "HSE06-D3(BJ)": 6.2, "rev-vdW-DF2": 7.0, "RPBE": 6.3}, "spread_in_decades": 1.2}, {"celsius": 600, "log10_per_second": {"r²SCAN+rVV10": 9.1, "HSE06-D3(BJ)": 8.4, "rev-vdW-DF2": 8.9, "RPBE": 8.5}, "spread_in_decades": 0.7}]}, {"of": "Backwards from the path's end over the saddle. The molecule can desorb instead, so this doesn't rank gases by how readily they react.", "rates": [{"celsius": 25, "log10_per_second": {"r²SCAN+rVV10": 0.0, "HSE06-D3(BJ)": -0.7, "rev-vdW-DF2": 0.3, "RPBE": -0.8}, "spread_in_decades": 1.0}, {"celsius": 250, "log10_per_second": {"r²SCAN+rVV10": 5.1, "HSE06-D3(BJ)": 4.7, "rev-vdW-DF2": 5.2, "RPBE": 4.6}, "spread_in_decades": 0.5}, {"celsius": 600, "log10_per_second": {"r²SCAN+rVV10": 7.8, "HSE06-D3(BJ)": 7.5, "rev-vdW-DF2": 7.9, "RPBE": 7.5}, "spread_in_decades": 0.4}]}]}, "notes": ["Where two minima follow each other on the path, the saddle between them wasn't located. They can differ in conformation or in bonding.", "The first search's path had its top at -1.28 eV from the reactants apart in r²SCAN+rVV10, and a saddle at which none of the step's bonds was clearly changing. So the search was repeated from another seed. That gave a path whose saddles and end reach -1.28 eV, and whose reaction energy, with any further reactions, is -0.41 eV. It was less sound or not clearly better, so this record gives the first. The first's reaction energy, with any further reactions, is -0.41 eV."], "states": {"about": "All of these are r²SCAN+rVV10's, unless a key names another method. An atom's number is its place in the cell, and a bonded neighbour is any atom within about 1.3 times the sum of the covalent radii, which at a saddle can be a mere contact. Energies count from the surface before the step, with any arriving gas far away. An imaginary wavenumber is from DFT's curvature along a direction that the optimiser's model gave, so its size is roughly a lower limit. Stiff vibrations are the harmonic ones above 1300 cm⁻¹, of the atoms around the reacting bonds alone. A slab's gap and edges are those of the whole thin slab at its k-points, surface states and underside included, so they aren't the material's own. Where a molecule has no bound empty level, its LUMO is a state of its box. The dipole is the whole cell's, and is positive where its positive end is on top. Bader's charges are from VASP's smooth valence density, in basins that critic2 found, and in tests lay up to 0.23 e from those of our DFT code (about 6% of Si's, and 10% of H's). ", "in_order": [{"state": "the surface before the step", "is": "a minimum", "lengths_Å": {"O82–Ta72": 1.89}, "stiff_vibrations_per_cm": [3833], "bonded_neighbours_Å": {"Ta72": "O56 1.88, O82 1.89, O68 1.90, O66 1.91, O63 2.05", "O82": "H99 0.96, Ta72 1.89"}, "bader_charges_e": {"Ta72": 2.92, "O82": -1.22}, "gap_eV": {"r²SCAN+rVV10": 3.73, "HSE06-D3(BJ)": 4.8}, "band_edges_from_the_vacuum_eV": {"r²SCAN+rVV10": {"highest_filled": -6.64, "lowest_empty": -2.91}, "HSE06-D3(BJ)": {"highest_filled": -7.42, "lowest_empty": -2.62}}, "dipole_e_Å": 0.36}, {"state": "the first arriving gas", "is": "a molecule of HF", "lengths_Å": {"F103–H104": 0.92}, "stiff_vibrations_per_cm": [4055], "bonded_neighbours_Å": {"F103": "H104 0.92", "H104": "F103 0.92"}, "bader_charges_e": {"F103": -0.77, "H104": 0.77}, "homo_lumo_gap_eV": {"r²SCAN+rVV10": 9.72, "HSE06-D3(BJ)": 10.73}}, {"state": "the second arriving gas", "is": "a molecule of H₂O", "lengths_Å": {"O105–H106": 0.96}, "stiff_vibrations_per_cm": [1629, 3778, 3882], "bonded_neighbours_Å": {"O105": "H106 0.96, H107 0.96", "H106": "O105 0.96"}, "bader_charges_e": {"O105": -1.25, "H106": 0.62}, "homo_lumo_gap_eV": {"r²SCAN+rVV10": 7.19, "HSE06-D3(BJ)": 7.95}}, {"state": "the adsorbed complex", "is": "a minimum off the path, the lowest that was found with the gas whole, which may lie at another site", "energy_eV": -1.72, "lengths_Å": {"O105–H104": 3.0, "F103–H104": 1.04, "O105–H106": 0.96, "H104–O100": 1.36, "O105–H102": 1.68}, "stiff_vibrations_per_cm": [1600, 2021, 3535, 3798, 3826], "bonded_neighbours_Å": {"O100": "H101 0.97, Ta83 2.02", "H102": "O84 1.00", "F103": "H104 1.04", "H104": "F103 1.04", "O105": "H106 0.96, H107 0.98", "H106": "O105 0.96"}, "bader_charges_e": {"O100": -1.29, "H102": 0.69, "F103": -0.8, "H104": 0.73, "O105": -1.31, "H106": 0.67, "sum over the atoms from the gas": -0.03}, "gap_eV": {"r²SCAN+rVV10": 3.75, "HSE06-D3(BJ)": 4.81}, "dipole_e_Å": 0.02}, {"state": "the path's start", "is": "a minimum", "energy_eV": -1.28, "lengths_Å": {"Ta72–F103": 2.26, "O105–H104": 1.36, "O82–H106": 3.52, "F103–H104": 1.04, "O105–H106": 0.97, "O82–Ta72": 1.92}}, {"state": "the saddle", "is": "a saddle", "energy_eV": -1.28, "lengths_Å": {"Ta72–F103": 2.2, "O105–H104": 1.29, "O82–H106": 2.4, "F103–H104": 1.08, "O105–H106": 0.97, "O82–Ta72": 1.95}, "angles_deg": {"H104–F103–Ta72": 109, "O82–Ta72–F103": 74, "F103–H104–O105": 173, "H106–O105–H104": 99, "O105–H106–O82": 121, "Ta72–O82–H106": 105}, "stiff_vibrations_per_cm": [1319, 1426, 1601, 1685, 3439, 3675, 3780], "bonded_neighbours_Å": {"Ta72": "O56 1.87, O68 1.91, O82 1.95, O66 1.97, O63 2.09, F103 2.20", "O82": "H99 0.97, Ta72 1.95", "F103": "H104 1.08, Ta72 2.20", "H104": "F103 1.08", "O105": "H106 0.97, H107 0.98", "H106": "O105 0.97"}, "bader_charges_e": {"Ta72": 2.98, "O82": -1.24, "F103": -0.77, "H104": 0.73, "O105": -1.28, "H106": 0.69}, "gap_eV": {"r²SCAN+rVV10": 3.72, "HSE06-D3(BJ)": 4.79}, "dipole_e_Å": 0.16}, {"state": "intermediate 1", "is": "a minimum", "energy_eV": -1.95, "lengths_Å": {"Ta72–F103": 1.91, "O105–H104": 0.97, "O82–H106": 1.0, "F103–H104": 2.05, "O105–H106": 1.66, "O82–Ta72": 2.21}, "stiff_vibrations_per_cm": [1624, 1660, 3028, 3689, 3699, 3784], "bonded_neighbours_Å": {"Ta72": "O68 1.90, O66 1.91, O56 1.92, O63 2.09, O82 2.21, F103 1.91", "O82": "H99 0.97, H106 1.00, Ta72 2.21", "F103": "Ta72 1.91", "H104": "O105 0.97", "O105": "H107 0.97, H104 0.97", "H106": "O82 1.00"}, "bader_charges_e": {"Ta72": 3.01, "O82": -1.31, "F103": -0.69, "H104": 0.66, "O105": -1.27, "H106": 0.7}, "gap_eV": {"r²SCAN+rVV10": 3.74, "HSE06-D3(BJ)": 4.8}, "dipole_e_Å": 0.05}, {"state": "the path's end", "is": "a minimum", "energy_eV": -2.05, "lengths_Å": {"Ta72–F103": 1.89, "O105–H104": 0.96, "O82–H106": 1.02, "F103–H104": 3.49, "O105–H106": 1.57, "O82–Ta72": 2.19}, "stiff_vibrations_per_cm": [1630, 1679, 2842, 3521, 3700, 3817], "bonded_neighbours_Å": {"Ta72": "F103 1.89, O68 1.91, O66 1.92, O56 1.94, O63 2.09, O82 2.19", "O82": "H99 0.97, H106 1.02, Ta72 2.19", "F103": "Ta72 1.89", "H104": "O105 0.96", "O105": "H104 0.96, H107 0.98", "H106": "O82 1.02"}, "bader_charges_e": {"Ta72": 3.02, "O82": -1.32, "F103": -0.66, "H104": 0.65, "O105": -1.29, "H106": 0.71}, "gap_eV": {"r²SCAN+rVV10": 3.75, "HSE06-D3(BJ)": 4.82}, "dipole_e_Å": 0.06}, {"state": "the surface after the step", "is": "a minimum", "lengths_Å": {"Ta72–F103": 1.86}, "bonded_neighbours_Å": {"Ta72": "F103 1.86, O56 1.87, O68 1.90, O66 1.90, O63 2.06", "F103": "Ta72 1.86"}, "bader_charges_e": {"Ta72": 2.95, "F103": -0.64}, "gap_eV": {"r²SCAN+rVV10": 3.72, "HSE06-D3(BJ)": 4.78}, "band_edges_from_the_vacuum_eV": {"r²SCAN+rVV10": {"highest_filled": -7.04, "lowest_empty": -3.32}, "HSE06-D3(BJ)": {"highest_filled": -7.83, "lowest_empty": -3.04}}, "dipole_e_Å": 0.07}, {"state": "the first leaving gas", "is": "a molecule of H₂O", "lengths_Å": {"O82–H106": 0.96}, "stiff_vibrations_per_cm": [1630, 3777, 3880], "bonded_neighbours_Å": {"O82": "H99 0.96, H106 0.96", "H106": "O82 0.96"}, "bader_charges_e": {"O82": -1.22, "H106": 0.61}, "homo_lumo_gap_eV": {"r²SCAN+rVV10": 7.2, "HSE06-D3(BJ)": 7.96}}, {"state": "the second leaving gas", "is": "a molecule of H₂O", "lengths_Å": {"O105–H104": 0.96}, "stiff_vibrations_per_cm": [1637, 3781, 3884], "bonded_neighbours_Å": {"H104": "O105 0.96", "O105": "H107 0.96, H104 0.96"}, "bader_charges_e": {"H104": 0.62, "O105": -1.23}, "homo_lumo_gap_eV": {"r²SCAN+rVV10": 7.2, "HSE06-D3(BJ)": 7.96}}]}, "structures": {"about": "Positions in Å of the reacting groups and the atoms that hold them, with the vacuum along +z. The minima and saddles are r²SCAN+rVV10's. The slab is periodic in its plane, so two bonded atoms may be printed a cell apart.", "the path's start": "O56 9.31 3.21 14.74; O63 8.35 5.74 15.18; O66 6.35 4.25 15.17; O68 7.39 2.12 16.39; Ta72 8.11 3.86 16.00; O82 9.36 4.12 17.44; H99 10.26 3.81 17.32; F103 7.09 5.20 17.50; H104 7.40 6.19 17.47; O105 7.83 7.49 17.45; H106 8.63 7.52 17.99; H107 8.10 7.78 16.54", "the saddle": "O56 9.31 3.19 14.73; O63 8.34 5.74 15.17; O66 6.37 4.23 15.13; O68 7.42 2.10 16.43; Ta72 8.09 3.83 15.99; O82 9.42 4.27 17.35; H99 10.33 4.01 17.15; F103 7.05 5.03 17.52; H104 7.55 5.98 17.62; O105 8.28 7.04 17.66; H106 9.15 6.62 17.76; H107 8.30 7.44 16.76", "the path's end": "O56 9.29 3.10 14.69; O63 8.37 5.71 15.21; O66 6.39 4.23 15.26; O68 7.45 2.05 16.39; Ta72 8.10 3.81 16.03; O82 10.11 4.01 16.87; H99 10.81 3.80 16.23; F103 7.83 4.50 17.77; H104 10.36 6.89 18.03; O105 11.02 6.25 17.74; H106 10.40 4.86 17.35; H107 11.32 6.55 16.86"}, "notes_on_the_results": {"doubts": ["The path's start lies 0.44 eV above the adsorbed complex. No path up to it was converged, so a higher saddle may lie there.", "At the saddle none of the step's own bonds is clearly forming or breaking: each is either well beyond a bond's length or little changed by the unstable mode, in which H106 moves most. So it's either a very loose saddle or that of another motion on the way, such as a group's turning. Values that rest on it are this path's, and a better path may lie lower."]}, "run_times": ["search for the step's paths with the learned potential PET-MAD and D3(BJ), 2 runs (107 atoms): 6,037 to 9,967 s each on 16 vCPUs (AMD EPYC).", "starts for a second search with the learned potential PET-MAD and D3(BJ), 2 runs (107 atoms): 296 to 392 s each on 8 vCPUs (AMD EPYC, Intel Xeon).", "searches for saddles and their ends with a learned potential, and not DFT, 2 runs (107 atoms): 139 to 206 s each on one shared H100.", "single points on a second search's paths with the learned potential PET-MAD and D3(BJ), 2 runs (107 atoms): 144 to 200 s each on 4 vCPUs (AMD EPYC, Intel Xeon).", "r²SCAN+rVV10 relaxation in VASP, with the learned potential PET-MAD choosing the steps, 35 runs (101 to 107 atoms): 368 to 4,038 s each on 32 vCPUs (AMD EPYC, Intel Xeon).", "r²SCAN+rVV10 single point in VASP, after a rough start in RPBE, 43 runs (101 to 107 atoms): 233 to 681 s each on 32 vCPUs (AMD EPYC, Intel Xeon).", "r²SCAN+rVV10 relaxation of a molecule in VASP, with the learned potential PET-MAD choosing the steps, 6 runs (2 to 3 atoms): 79 to 112 s each on 8 vCPUs (AMD EPYC, Intel Xeon).", "r²SCAN+rVV10 single point of a molecule in VASP, after a rough start in RPBE, 6 runs (2 to 3 atoms): 73 to 104 s each on 8 vCPUs (AMD EPYC, Intel Xeon).", "r²SCAN+rVV10 search for saddles and their ends in VASP, with the learned potential PET-MAD choosing the steps, 2 runs (107 atoms): 16,709 to 16,877 s each on 32 vCPUs (AMD EPYC, Intel Xeon).", "search for the lowest product with the learned potential PET-MAD and D3(BJ), 2 runs (104 to 107 atoms): 260 to 553 s each on 16 vCPUs (AMD EPYC, Intel Xeon).", "first guesses at the step's saddles with the learned potential PET-MAD and D3(BJ) (104 atoms): 375 s on 16 vCPUs (AMD EPYC).", "relaxations with a learned potential, and not DFT (101 atoms): 23 s on one shared H100.", "checks of the proposed structures with the learned potential PET-MAD and D3(BJ) (104 atoms): 67 s on 8 vCPUs (AMD EPYC).", "relaxations with the learned potential PET-MAD and D3(BJ) (101 atoms): 81 s on 8 vCPUs (AMD EPYC).", "rev-vdW-DF2 single point in VASP, after a rough start in RPBE, 14 runs (101 to 107 atoms): 223 to 1,594 s each on 16 vCPUs (AMD EPYC, Intel Xeon).", "RPBE single point in VASP, after a rough start in RPBE, 14 runs (101 to 107 atoms): 223 to 1,500 s each on 16 vCPUs (AMD EPYC, Intel Xeon).", "HSE06-D3(BJ) single point in VASP, after a rough start in RPBE, 14 runs (101 to 107 atoms): 606 to 1,364 s each on 32 vCPUs (AMD EPYC, Intel Xeon).", "rev-vdW-DF2 single point of a molecule in VASP, after a rough start in RPBE, 6 runs (2 to 3 atoms): 28 to 38 s each on 8 vCPUs (AMD EPYC, Intel Xeon).", "RPBE single point of a molecule in VASP, after a rough start in RPBE, 6 runs (2 to 3 atoms): 16 to 20 s each on 8 vCPUs (AMD EPYC, Intel Xeon).", "HSE06-D3(BJ) single point of a molecule in VASP, after a rough start in RPBE, 6 runs (2 to 3 atoms): 25 to 30 s each on 8 vCPUs (AMD EPYC, Intel Xeon).", "r²SCAN+rVV10 force constants by finite differences in VASP, 12 runs (101 to 107 atoms): 3,725 to 13,774 s each on 32 vCPUs (AMD EPYC, Intel Xeon).", "r²SCAN+rVV10 force constants by finite differences in VASP, 6 runs (2 to 3 atoms): 263 to 425 s each on 8 vCPUs (AMD EPYC, Intel Xeon)."]}